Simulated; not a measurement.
{"formula": "LiLa4NiO8", "space_group": "Cmmm", "property": "magnetic ordering temperature, exchange couplings and magnons", "method": {"name": "r²SCAN+U (U = 2.4 eV on Ni) fit to collinear orders' energies, with a classical Monte Carlo", "program": "The DFT code and UppASD 6.0.2", "known_error": "On oxides and fluorides with a U it was mostly too low, and came within a quarter of the measured ordering temperature for 7 of 9 in our first test but only 1 of 11 in a second, where it gave 0.1 to 2 times the measured one, and it was far too high for a ferromagnetic iodide."}, "notes": ["These values belong to the calculated collinear order, which may well not be the real one, and another order would have others.", "The couplings are from the energies of collinear orders, with the relaxed crystal held. 10 runs were made, in cells of up to 28 atoms. The k-meshes have 36 to 45 points.", "They are fitted to E = −Σ J e·e over pairs of unit vectors, so a positive J favours parallel spins. There are 5 couplings, out to 8.8 Å, which take in those of longer bonds. They have as many terms as there are energies, so nothing tests the fit.", "The model leaves out anisotropy, which can hold a collinear order against a small gain.", "The Curie–Weiss temperature is much rougher than an ordering temperature, and can have the wrong sign where couplings compete.", "A coupling's neighbours are the number of such pairs that an atom of its first site has, on average.", "With the same couplings, quantum spins S would have mean-field and Curie–Weiss temperatures (S + 1)/S times as large as these classical ones.", "With a U the couplings and magnons may still be too strong. Classical spins order too low, which can hide that in the temperature.", "The remaining notes are on the crystal's structure and ground state.", "In our tests on oxides, the gap in r²SCAN with a U missed measured ones by 0.5 eV on average, and was about as often too wide as too narrow.", "r²SCAN+U can choose the wrong magnetic order, or give one to a crystal that really has none."], "caution": "Some of these results are doubtful; see the notes after them.", "structure": {"cell": {"a": 5.312, "b": 12.866, "c": 5.315}, "sites": [["Li", "2a", 0, 0, 0], ["La", "4i", 0, 0.3628, 0], ["La", "4j", 0, 0.1364, 0.5], ["Ni", "2c", 0.5, 0, 0.5], ["O", "4i", 0, 0.1799, 0], ["O", "4j", 0, 0.3244, 0.5], ["O", "8o", 0.2543, 0, 0.2565]], "relaxed_in": "r²SCAN+U (U = 2.4 eV on Ni)", "starting_structure": "a calculated one from the Materials Project"}, "values": {"neel_temperature_K": null, "mean_field_temperature_K": null, "curie_weiss_temperature_K": -3.4, "model_keeps_the_order": false, "magnon_bandwidth_meV": null, "mean_spins_with_what_they_induce_μB": {"Ni": 1.0}, "chief_couplings": [{"pair": "Ni–Ni", "distance_Å": 5.31, "neighbours": 4, "spins": "opposed", "J_meV": -0.17}, {"pair": "Ni–Ni", "distance_Å": 6.96, "neighbours": 4, "spins": "half opposed", "J_meV": -0.12}, {"pair": "Ni–Ni", "distance_Å": 7.51, "neighbours": 4, "spins": "parallel", "J_meV": 0.05}, {"pair": "Ni–Ni", "distance_Å": 8.76, "neighbours": 8, "spins": "half opposed", "J_meV": 0.01}]}, "ground_state": {"method": "r²SCAN+U", "program": "dft", "energy_above_hull_meV_per_atom": 0, "magnetic_order": "antiferromagnetic"}, "notes_on_the_results": {"notes": ["All of one atom's couplings add up to: Ni +0.88 meV. In such a sum each counts as positive where it favours this order. In the model, parallel spins lie 0.88 meV per spin above this order, with the structure held.", "Cooled in UppASD, the model ends in a spiral or canted state, 0.03 meV per spin below this order. That gain is 6.3% of the cooled state's energy. In that state the Ni–Ni pairs at 6.96 Å that are parallel in this order have a mean cosine of −0.22, and the Ni–Ni pairs at 6.96 Å that are opposed in this order have a mean cosine of −0.26.", "In a classical Monte Carlo (UppASD) the cooled state orders at 2.2 K, against 3.6 K in mean field. Since that state isn't the collinear order that was calculated, neither of its temperatures is given as a value."]}, "run_times": {"this_property": ["r²SCAN+U single point, 8 runs (28 atoms, spin-polarised): from 11 s (45 k-points) to 27 s (36 k-points) on 16 vCPUs, summing to 1.9 min.", "r²SCAN+U single point, 2 runs (28 atoms, 36 k-points, spin-polarised): 25 to 59 s each on 4 vCPUs (AMD EPYC).", "UppASD, classical Heisenberg Monte Carlo temperature scan with the model's ground state (2 spins and 20 couplings per cell, supercells of some thousands of spins): 25 s on 16 vCPUs (AMD EPYC).", "Together these used 43 vCPU-minutes."]}}